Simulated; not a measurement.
{"formula": "Ca3Pt7Zn2", "space_group": "R-3m", "property": "orbital make-up of the electronic states", "method": {"name": "r²SCAN, with Löwdin's projections of the states", "program": "our DFT code", "known_error": "In our tests on 61 crystals, our DFT code and VASP agreed within 0.05 eV on a centre and 1 point on a share nine times in ten, but another choice of orbitals often changes a share by 10 to 60% of itself, and typically moves a centre by 0.1 eV, or by 0.3 for an early metal's d and 0.7 for a metal's p."}, "notes": ["Our DFT code projects the states on free atoms' orbitals, made orthogonal by Löwdin's method, and our own script averages over energy, so counts and shares are approximate.", "A shell's centre is the mean energy of the middle 80% of its filled states, over all its element's atoms, and its marks are the means around their 10% and 90% points. Its count includes its share of the bonds, so a formally empty shell has one too.", "In our tests against measurement (in arXiv:1505.05245 and arXiv:2007.11150), r²SCAN put the d states of Zn and Cd 1.6 to 3.2 eV too high.", "Energies are from the Fermi level, and states are counted down to −12 eV, or −17 for Zn 3d. A shell may have gaps between its marks, so its centre is a mean and needn't be a level. Weight in a distant band can pull a mark far out, and the centre too.", "Densities of states are of both spins, and are converged to about 5%, except beside narrow peaks and in dips. Those at the Fermi level are averaged over about 0.1 eV, so beside a steep edge they take in its tail.", "The rest of the states lies in shells that aren't named, such as most elements' outer s, or in no orbital, as between the atoms. Most metals' empty p shells aren't projected on, so their neighbours' counts and shares take in part of that weight.", "The empty d shell of Ca is projected on for the shares, and not for the counts.", "The d shell of Ca is wide enough to take in part of the neighbours' states, so its weight at the Fermi level can be too high.", "These states are calculated without spin–orbit coupling, which would split Pt 5d."], "structure": {"cell": {"a": 5.463, "c": 25.269}, "sites": [["Ca", "3a", 0, 0, 0], ["Ca", "6c", 0, 0, 0.1407], ["Pt", "3b", 0, 0, 0.5], ["Pt", "18h", 0.1652, 0.8348, 0.2532], ["Zn", "6c", 0, 0, 0.3339]], "relaxed_in": "r²SCAN", "starting_structure": "a calculated one from the Alexandria database"}, "values": {"filled_shells": {"Pt 5d": {"electrons_per_atom": 9.2, "centre_eV": -3.24, "lower_mark_eV": -5.4, "upper_mark_eV": -1.3}, "Zn 3d": {"electrons_per_atom": 10.0, "centre_eV": -7.42, "lower_mark_eV": -7.6, "upper_mark_eV": -6.3}}, "states_at_the_fermi_level_per_eV_per_atom": 0.51, "mean_states_per_eV_per_atom_in_ranges_from_the_fermi_level": {"−1.5 to 0 eV": 0.56, "−0.3 to 0 eV": 0.55, "0 to 0.3 eV": 0.43, "0 to 1.5 eV": 0.38}, "shares_at_the_fermi_level_percent": {"Pt 5d": 55, "Ca 3d": 10, "the rest": 34}, "states_at_the_fermi_level_per_eV_per_atom_of_its_element": {"Ca 3d": 0.21, "Pt 5d": 0.49, "Zn 3d": 0.011}}, "ground_state": {"method": "r²SCAN", "program": "our DFT code", "energy_above_hull_meV_per_atom": 16, "magnetic_order": "none"}, "notes_on_the_results": {"notes": ["Within 1.5 eV of the Fermi level the density of states, per eV and atom and averaged over about 0.1 eV, is highest (1.10) at the lower end of that range. Within 1.5 eV of the Fermi level it is lowest (0.31) at −0.90 eV."]}, "run_times": {"this_property": ["Our DFT code, r²SCAN single point with density of states, 2 runs (12 atoms, 8×8×8 k-mesh, 14×14×14 k-mesh for the density of states): 35 to 40 s each on 16 vCPUs (AMD EPYC).", "Of these, the runs added for the analysis of the shells (methods run: r²SCAN) used 11 vCPU-minutes.", "Of these, the runs added for the analysis of the Fermi level (methods run: r²SCAN) used 9.3 vCPU-minutes.", "A calculation may also rest on runs that weren't added for it."]}}